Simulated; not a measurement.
{"material": "amorphous SiO₂/largely crystalline HfO₂ with an oxide layer of 75% Sr and 25% Nb", "family": "dipole layers between amorphous silica and largely crystalline hafnia", "design": {"dopant": "Nb", "codopant": "Sr", "share": 75}, "added_cations_1e14_per_cm2": {"Nb": 1.81, "Sr": 5.44}, "method": "Learned potentials made this structure. NEP89 quenched the two films, and PET-MAD relaxed them, and then, with every mass set to 25 u, melted the middle of the stack at 5000 K, held it at 3200 K for 4.5 ps, cooled it to 1400 K in 9 ps and then to 100 K, and relaxed it. r²SCAN at 500 eV (PAW, Γ point, dipole correction) then relaxed it for up to 12 steps, towards 0.12 eV/Å. Atoms tagged 0 stayed where the potentials put them, and those tagged 2 moved as one body. The undoped stacks' and crystalline oxides' values were calculated beforehand in the DFT code, with the same PAW files. A threshold shift is the vacuum step of a blank, which is the same stack with a layer of HfO₂, less this stack's.", "check_against_measurements": "This method missed its check: for six elements, differences between mean shifts were 0.32 V off, where 0.25 was allowed and predicting no change gives 0.44. That supports a large change's direction, and not its size. The other quantities are unchecked. No measured shift was compared for Nb. Measured with Sr alone, in other stacks: the most negative of five caps of unknown dose (Kirsch et al., Applied Physics Letters, 2008), whose shifts were 0.25 to 0.6 V in size (Sivasubramani et al., VLSI Symposium 2007).", "limits": "There is no silicon channel, gate metal or fixed charge, and the layer was put at the interface by hand. The potentials have no explicit long-range electrostatics. PET-MAD's energies favour large dipoles more than r²SCAN's do, so it probably exaggerates differences between layers. The slab's free faces can set its gap. The melt's height is fixed by an assumed volume for each oxide, which the added thickness mostly repeats.", "note": "This is one small glass. Its step scatters from glass to glass by 0.6 to 1.2 V, depending on the layer, so only the mean of many is a prediction. A state's shares are as the DFT code divides it among the atoms, and another division would give other shares.", "zero_of_the_shifts": "The blank only adds HfO₂ to HfO₂, which should shift nothing, yet its vacuum step lies 0.26 ± 0.05 V from that of the stack with no layer, for an unknown cause. So the zero of these shifts is unsure by about that much, and those from the blank were mostly more negative than the measured ones.", "threshold_shift_of_all_cells_V": {"mean": -0.974, "standard_error": 0.083, "cells": 128, "mean_from_the_stack_with_no_layer": -0.709}, "r2SCAN": {"vacuum_step_hafnia_less_silica_eV": -0.921, "slab_gap_eV": 3.501, "highest_filled_state_shares": {"O": 0.94, "Si": 0.04, "Hf": 0.0, "Sr": 0.01, "Nb": 0.0}, "lowest_empty_state_shares": {"O": 0.34, "Si": 0.0, "Hf": 0.11, "Sr": 0.02, "Nb": 0.52}, "threshold_shift_V": -0.623, "largest_force_left_eV_per_angstrom": 0.082, "dopants": {"Nb": {"effective_coordination_number": 4.38, "oxygen_bond_angstrom": 1.893, "share_of_its_oxygens_on_Si": 0.11, "share_of_its_oxygens_on_Hf": 0.56}, "Sr": {"effective_coordination_number": 5.79, "oxygen_bond_angstrom": 2.533, "share_of_its_oxygens_on_Si": 0.43, "share_of_its_oxygens_on_Hf": 0.5}}, "Si_O_Si_bridges": 44, "oxygens_on_one_Si": 8, "O_O_bonds": 0}, "structure_from_the_learned_potentials": {"cell_angstrom": [10.5, 10.5, 29.0], "elements": "O Si Si Si O O O Si O O O O O O O Si O O Si Si O O Si O O Si O O Si O Si O Si O Si O O O Si O O O O O Si Si O O O Si O O O O Si O O Si O O O O O Si O Si O Si Si Si O O O O O Hf O Hf O O Hf Hf Hf Hf Hf O O O Hf O O O O Hf O Hf O O O O O O O O O O O O O Hf O Hf Hf O Hf Hf O O O O Hf Hf O O O Hf O O Hf O Hf Hf Hf O O O Hf O O O O Hf O O O Sr Sr O O Sr Sr O O O Sr O O Sr O O Nb Nb O", "tags": "1110101001101010110001001000111010000111111011110110101010000101001110101111211111112121212222212212122212221221222111112111222111222211221221211111111111111111111", "positions_angstrom": [[0.061, 7.453, 13.143], [5.617, 9.41, 9.87], [0.122, 6.066, 12.385], [6.634, 8.382, 7.312], [2.833, 8.577, 12.04], [3.826, 2.789, 8.627], [6.571, 9.222, 11.189], [9.465, 2.589, 8.079], [0.504, 2.255, 7.616], [7.706, 7.085, 12.155], [10.418, 6.234, 10.737], [0.215, 10.23, 7.573], [3.037, 6.226, 10.59], [9.564, 5.928, 5.892], [5.15, 0.421, 9.542], [0.152, 10.073, 5.938], [1.14, 1.693, 12.289], [5.994, 2.764, 10.205], [8.408, 1.641, 5.643], [4.251, 2.934, 7.087], [5.741, 6.997, 7.314], [4.298, 8.441, 9.829], [5.97, 5.375, 7.234], [7.142, 5.053, 6.171], [7.661, 4.761, 10.845], [5.689, 0.572, 5.905], [8.088, 7.968, 6.768], [10.138, 7.206, 8.203], [1.965, 2.102, 10.995], [10.073, 8.216, 18.169], [7.21, 3.729, 9.704], [8.391, 1.663, 7.277], [4.647, 1.936, 9.816], [6.766, 9.087, 8.754], [2.854, 0.858, 5.95], [1.548, 0.157, 5.278], [4.211, 0.313, 5.235], [1.281, 1.104, 9.798], [10.426, 7.541, 9.777], [9.319, 5.108, 12.846], [4.622, 4.462, 14.752], [8.413, 9.653, 12.924], [1.985, 3.704, 10.654], [4.683, 4.481, 6.788], [8.0, 8.609, 11.676], [5.18, 4.046, 13.341], [6.647, 4.852, 13.219], [8.568, 2.739, 9.502], [3.076, 2.492, 6.025], [5.138, 1.241, 14.471], [1.556, 5.295, 12.615], [6.43, 4.784, 8.67], [9.284, 8.571, 10.567], [9.149, 4.119, 7.683], [7.822, 5.464, 12.262], [2.651, 0.53, 7.561], [0.669, 10.183, 14.382], [9.586, 7.378, 6.669], [9.504, 0.503, 5.244], [8.792, 3.213, 5.244], [6.974, 1.133, 5.054], [3.559, 1.74, 11.003], [6.045, 9.573, 6.399], [2.958, 7.878, 10.645], [5.433, 1.809, 6.941], [8.686, 4.574, 6.189], [8.4, 0.71, 15.3], [7.708, 9.967, 14.44], [2.695, 4.921, 11.495], [1.196, 0.878, 8.194], [6.139, 10.445, 14.225], [10.424, 8.464, 5.772], [8.498, 3.086, 20.197], [3.658, 0.764, 13.977], [5.63, 2.458, 13.492], [8.37, 6.96, 18.389], [10.18, 1.284, 22.131], [3.2, 4.008, 19.826], [2.862, 9.069, 15.828], [0.972, 6.126, 16.841], [4.91, 1.397, 18.258], [10.36, 3.942, 19.893], [10.06, 9.481, 19.782], [6.656, 9.413, 19.795], [6.68, 5.062, 23.519], [8.729, 3.188, 16.485], [4.931, 9.014, 23.884], [4.939, 2.571, 20.18], [4.932, 7.646, 22.413], [1.469, 5.202, 20.191], [3.176, 3.812, 21.933], [6.68, 6.53, 22.125], [10.183, 3.812, 21.936], [10.18, 5.061, 23.522], [3.178, 1.283, 22.128], [8.199, 1.35, 17.307], [4.927, 3.765, 23.884], [1.433, 9.011, 23.885], [4.944, 10.493, 19.834], [10.179, 6.531, 22.129], [9.819, 5.564, 18.845], [1.432, 3.764, 23.896], [1.429, 0.954, 23.946], [8.43, 0.958, 23.945], [1.614, 1.501, 16.219], [8.426, 6.209, 23.943], [6.687, 3.81, 21.936], [4.931, 0.956, 23.938], [3.169, 7.924, 18.439], [4.93, 2.396, 22.412], [6.687, 9.06, 21.93], [1.491, 1.483, 18.295], [1.429, 7.646, 22.411], [1.429, 6.208, 23.943], [8.431, 7.648, 22.411], [1.464, 6.675, 18.741], [3.176, 0.242, 18.114], [4.933, 5.078, 20.083], [9.963, 0.778, 18.054], [1.339, 8.009, 20.292], [10.18, 10.308, 23.516], [3.145, 9.394, 19.773], [1.456, 2.597, 20.219], [6.606, 2.716, 18.09], [3.182, 6.532, 22.129], [6.682, 10.311, 23.515], [10.182, 9.06, 21.929], [0.493, 3.412, 17.984], [6.608, 3.826, 19.802], [8.433, 7.847, 20.248], [1.429, 2.399, 22.42], [8.432, 2.4, 22.418], [3.179, 10.307, 23.515], [8.435, 3.766, 23.895], [1.334, 10.486, 19.76], [8.742, 6.046, 16.474], [3.179, 5.06, 23.52], [6.684, 1.282, 22.126], [6.622, 0.146, 17.852], [4.932, 6.208, 23.946], [8.433, 9.014, 23.886], [4.913, 6.601, 18.706], [3.179, 9.059, 21.928], [3.125, 5.47, 18.408], [7.76, 8.638, 15.305], [2.841, 4.553, 16.172], [5.37, 8.681, 16.148], [6.605, 8.04, 18.283], [4.108, 4.392, 12.158], [10.25, 7.99, 15.455], [10.206, 2.168, 14.202], [4.954, 7.979, 20.316], [5.101, 6.38, 16.776], [1.425, 8.228, 9.884], [0.76, 9.67, 12.026], [8.343, 10.449, 19.987], [0.494, 4.169, 15.21], [6.633, 4.667, 16.14], [5.028, 1.514, 16.068], [6.987, 5.468, 18.698], [2.293, 0.102, 15.136], [10.083, 4.637, 16.693], [3.27, 2.798, 18.169]]}, "structure_after_r2SCAN": {"cell_angstrom": [10.5, 10.5, 29.0], "elements": "O Si Si Si O O O Si O O O O O O O Si O O Si Si O O Si O O Si O O Si O Si O Si O Si O O O Si O O O O O Si Si O O O Si O O O O Si O O Si O O O O O Si O Si O Si Si Si O O O O O Hf O Hf O O Hf Hf Hf Hf Hf O O O Hf O O O O Hf O Hf O O O O O O O O O O O O O Hf O Hf Hf O Hf Hf O O O O Hf Hf O O O Hf O O Hf O Hf Hf Hf O O O Hf O O O O Hf O O O Sr Sr O O Sr Sr O O O Sr O O Sr O O Nb Nb O", "tags": "1110101001101010110001001000111010000111111011110110101010000101001110101111211111112121212222212212122212221221222111112111222111222211221221211111111111111111111", "positions_angstrom": [[0.113, 7.553, 13.018], [5.639, 9.461, 9.871], [0.161, 6.137, 12.323], [6.634, 8.382, 7.312], [2.831, 8.649, 12.004], [3.826, 2.789, 8.627], [6.615, 9.33, 11.178], [9.465, 2.589, 8.079], [0.504, 2.255, 7.616], [7.734, 7.178, 12.071], [10.453, 6.276, 10.679], [0.215, 10.23, 7.573], [3.034, 6.308, 10.517], [9.564, 5.928, 5.892], [5.167, 0.462, 9.517], [0.152, 10.073, 5.938], [1.177, 1.805, 12.259], [6.017, 2.793, 10.21], [8.408, 1.641, 5.643], [4.251, 2.934, 7.087], [5.741, 6.997, 7.314], [4.323, 8.498, 9.821], [5.97, 5.375, 7.234], [7.142, 5.053, 6.171], [7.717, 4.802, 10.802], [5.689, 0.572, 5.905], [8.088, 7.968, 6.768], [10.138, 7.206, 8.203], [1.991, 2.18, 10.954], [10.203, 8.412, 17.899], [7.234, 3.747, 9.7], [8.391, 1.663, 7.277], [4.669, 1.97, 9.82], [6.766, 9.087, 8.754], [2.854, 0.858, 5.95], [1.548, 0.157, 5.278], [4.211, 0.313, 5.235], [1.301, 1.13, 9.791], [10.453, 7.597, 9.749], [9.346, 5.212, 12.791], [4.645, 4.492, 14.62], [8.519, 9.752, 12.849], [2.01, 3.771, 10.567], [4.683, 4.481, 6.788], [8.053, 8.707, 11.628], [5.217, 4.136, 13.204], [6.663, 4.986, 13.136], [8.586, 2.737, 9.506], [3.076, 2.492, 6.025], [5.229, 1.357, 14.275], [1.592, 5.361, 12.543], [6.43, 4.784, 8.67], [9.317, 8.64, 10.503], [9.149, 4.119, 7.683], [7.862, 5.563, 12.194], [2.651, 0.53, 7.561], [0.746, 10.34, 14.257], [9.586, 7.378, 6.669], [9.504, 0.503, 5.244], [8.792, 3.213, 5.244], [6.974, 1.133, 5.054], [3.574, 1.794, 10.994], [6.045, 9.573, 6.399], [2.964, 7.952, 10.61], [5.433, 1.809, 6.941], [8.686, 4.574, 6.189], [8.503, 0.808, 15.26], [7.826, 10.093, 14.374], [2.713, 4.994, 11.406], [1.196, 0.878, 8.194], [6.275, 10.59, 14.095], [10.424, 8.464, 5.772], [8.606, 3.294, 19.94], [3.79, 0.79, 13.757], [5.711, 2.561, 13.278], [8.45, 7.182, 18.102], [10.285, 1.596, 21.859], [3.296, 4.242, 19.561], [2.879, 9.23, 15.665], [1.036, 6.282, 16.605], [4.986, 1.59, 18.011], [10.465, 4.181, 19.628], [10.19, 9.744, 19.441], [6.727, 9.624, 19.478], [6.785, 5.375, 23.247], [8.849, 3.292, 16.419], [5.036, 9.327, 23.612], [5.027, 2.826, 19.944], [5.036, 7.959, 22.141], [1.564, 5.448, 19.917], [3.28, 4.124, 21.661], [6.784, 6.842, 21.853], [10.288, 4.124, 21.664], [10.284, 5.373, 23.25], [3.282, 1.595, 21.856], [8.292, 1.43, 17.316], [5.032, 4.077, 23.612], [1.537, 9.323, 23.613], [5.032, 10.731, 19.602], [10.284, 6.843, 21.857], [9.862, 5.782, 18.613], [1.537, 4.077, 23.624], [1.534, 1.266, 23.674], [8.534, 1.27, 23.673], [1.767, 1.764, 15.965], [8.531, 6.521, 23.671], [6.792, 4.122, 21.664], [5.036, 1.268, 23.666], [3.287, 8.124, 18.176], [5.035, 2.709, 22.14], [6.792, 9.372, 21.658], [1.619, 1.696, 18.07], [1.534, 7.958, 22.138], [1.533, 6.52, 23.671], [8.535, 7.96, 22.139], [1.574, 6.892, 18.467], [3.265, 0.426, 17.847], [5.03, 5.31, 19.818], [10.218, 0.898, 17.792], [1.44, 8.262, 20.006], [10.285, 10.62, 23.244], [3.249, 9.608, 19.51], [1.57, 2.846, 19.972], [6.706, 2.859, 17.898], [3.286, 6.844, 21.857], [6.787, 10.623, 23.243], [10.287, 9.372, 21.657], [0.64, 3.636, 17.748], [6.705, 4.047, 19.56], [8.521, 8.21, 19.946], [1.534, 2.711, 22.148], [8.537, 2.713, 22.146], [3.284, 10.62, 23.243], [8.54, 4.078, 23.622], [1.471, 10.729, 19.564], [8.782, 6.213, 16.238], [3.284, 5.372, 23.248], [6.788, 1.594, 21.853], [6.601, 0.282, 17.548], [5.036, 6.52, 23.674], [8.538, 9.326, 23.614], [5.002, 6.802, 18.44], [3.284, 9.372, 21.656], [3.216, 5.664, 18.117], [7.855, 8.746, 15.205], [2.809, 4.551, 15.958], [5.397, 8.766, 15.838], [6.672, 8.225, 18.007], [4.143, 4.48, 12.028], [10.414, 8.169, 15.301], [10.244, 2.242, 14.167], [5.059, 8.222, 20.042], [5.232, 6.516, 16.528], [1.443, 8.301, 9.831], [0.771, 9.79, 11.921], [8.409, 10.786, 19.361], [0.461, 4.354, 14.965], [6.683, 4.748, 15.951], [5.053, 1.719, 15.838], [7.113, 5.674, 18.473], [2.392, 0.277, 14.953], [10.11, 4.812, 16.476], [3.386, 2.998, 17.932]]}, "run_times": ["melt and quench of 2 cells with the learned potential PET-MAD, 64 runs (163 atoms): 3,030 to 8,620 s each on 4 vCPUs (AMD EPYC, Intel Xeon).", "r²SCAN relaxation, 128 runs (163 atoms): 146 to 1,236 s each on 16 vCPUs (AMD EPYC, Intel Xeon).", "HSE06 single point, 4 runs (163 atoms): 432 to 804 s each on 16 vCPUs (AMD EPYC)."]}